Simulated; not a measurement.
{"formula": "YAgOS", "space_group": "Pcca", "property": "lattice thermal conductivity", "of": {"temperature_K": 300}, "method": {"name": "harmonic phonons by finite displacements in r²SCAN", "program": "Our DFT code for the forces and phonopy 4.13 for the interpolation, with our own scripts for the force constants and sums", "known_error": "In our tests of r²SCAN, 11 of 136 crystals with a measured structure had an imaginary mode, and in 7 crystals whose lowest mode was at 20i to 73i cm⁻¹, VASP's lay within 9 cm⁻¹ of it."}, "notes": ["The remaining notes are on the crystal's structure and ground state.", "r²SCAN puts Cu's and Ag's filled d levels too high, so such a compound's gap is typically 0.6 to 1.1 eV too narrow, and can close."], "structure": {"cell": {"a": 5.407, "b": 9.302, "c": 5.518}, "sites": [["Ag", "4d", 0.25, 0, 0.1329], ["Y", "4c", 0, 0.3796, 0.25], ["O", "4e", 0.25, 0.5, 0.001], ["S", "4c", 0, 0.787, 0.25]], "relaxed_in": "r²SCAN", "starting_structure": "a calculated one from the Open Quantum Materials Database"}, "values": {"conductivity_W_per_m_K": null}, "ground_state": {"method": "r²SCAN", "program": "our DFT code", "energy_above_hull_meV_per_atom": 52, "magnetic_order": "none"}, "notes_on_the_results": {"notes": ["No conductivity was calculated, since the Boltzmann equation needs every phonon to be real.", "There are imaginary modes at 2 of the 8 wavevectors that were calculated. The lowest calculated mode is 11i cm⁻¹ at Γ. It has 56% of its kinetic energy on Ag, 28% on Y and 11% on S, and moves the atoms mostly along c. Ag moves furthest. So the crystal would probably distort at 0 K, unless zero-point motion prevents it. Heat can make such a structure stable, which harmonic phonons can't show."]}, "run_times": {"this_property": ["Our DFT code, r²SCAN single point, 17 runs (16 atoms, 64 k-points): 23 to 61 s each on 4 vCPUs (Intel Xeon), summing to 12 min.", "Our DFT code, r²SCAN single point, 44 runs (32 atoms, 32 k-points): 13 to 49 s each on 16 vCPUs, summing to 23 min.", "Our DFT code, r²SCAN DFPT permittivity and Born charges with their ground state (16 atoms, 75 k-points, further k-points of its own for the field's response): 29 s on 16 vCPUs (AMD EPYC).", "phonopy, phonon spectrum and thermal properties from given force constants (16 atoms): 3 s on 4 vCPUs (AMD EPYC).", "phonopy, phonon density of states from given force constants (16 atoms): 2 s on 4 vCPUs (AMD EPYC).", "Together these used 7.0 vCPU-hours."]}}